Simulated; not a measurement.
{"formula": "Nb2Co7", "space_group": "Fmmm", "property": "magnetic moments under pressure", "method": {"name": "r²SCAN, from cells of slightly less and more volume with the shape and atoms relaxed, at 0 K", "program": "dft", "known_error": "In our tests of r²SCAN on three strongly magnetic metals, the net moment's fall with pressure was within 12% of the measured one in two of them, but three times too small in YFe₂, and in 29 crystals whose d ln m/d ln V was 1 or more, another meta-GGA found no magnetic order in half, and typically differed by a factor of two in the rest."}, "notes": ["The remaining notes are on the crystal's structure and ground state.", "r²SCAN puts the magnetic metals Cr, Fe and Co too low in energy beside many of their compounds, so one that has been made can seem unstable, most of all where that element is among its competing phases.", "r²SCAN can give a metal moments that are too large, or that the real one lacks, and can choose the wrong order."], "values": {"log_moment_slope_with_log_volume": 1.32, "hydrostatic_bulk_modulus_GPa": 198}, "structure": {"cell": {"a": 4.456, "b": 8.31, "c": 11.884}, "sites": [["Nb", "8i", 0, 0, 0.3665], ["Co", "4a", 0, 0, 0], ["Co", "8e", 0.25, 0.25, 0], ["Co", "16m", 0, 0.1625, 0.1763]], "relaxed_in": "r²SCAN", "starting_structure": "a calculated one from the Materials Cloud three-dimensional crystals database, as copied in the data set Massive Atomic Diversity"}, "ground_state": {"method": "r²SCAN", "program": "dft", "energy_above_hull_meV_per_atom": 11, "magnetic_order": "ferromagnetic"}, "notes_on_the_results": {"notes": ["With 2% less and more volume (steps of 0.02 in ln V), and the shape and atoms relaxed, in the same magnetic order, the pressure changes by +4.15 and −3.76 GPa, which is a bulk modulus of 198 GPa. Each 1% of volume changes a by 0.35%, b by 0.39% and c by 0.26%.", "The integral of the spin density's size, which is 1.45 μB per atom, changes by −2.70% when squeezed and by +2.59% when stretched, so d ln m/d ln V is 1.32. The net moment changes by −0.288 and +0.260 μB per formula unit.", "The remaining notes are on the crystal's structure and ground state.", "The crystal's relaxation began in space group C2/m with 9 atoms in the primitive cell, and ended within 0.03 Å of the higher symmetry of space group Fmmm."]}, "run_times": {"this_property": ["r²SCAN relaxation in a fixed cell, 8 runs (9 atoms, 864 k-points, spin-polarised): from 96 s (3 steps) to 3.9 min (5 steps) on 16 vCPUs (AMD EPYC), summing to 20 min."]}}